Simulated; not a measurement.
{"formula": "MgPtAl", "space_group": "P-62m", "property": "Bader charges", "method": {"name": "r²SCAN, with Bader's analysis of the density", "program": "our DFT code", "known_error": "In our tests on over 100 crystals, our DFT code's and VASP's mean charges of an element differed by 0.01 e in the median, and by about 0.3 e at most, in perchlorates, where our DFT code's match a calculation with all the electrons."}, "notes": ["Sites are numbered by element in the order of the structure's list, and are given only where an element's atoms differ by 0.05 e or more.", "A Bader charge is not an oxidation state: in a salt it's usually smaller, and in an alloy it also counts how the atoms share the space.", "Our own script averages the atoms' charges, and gives any maximum of the density on a bond between two like atoms of a non-metal or metalloid to those atoms.", "Electrons between the atoms, as in an electride, count as an atom's unless the density has a maximum there.", "The values leave out spin–orbit coupling."], "caution": "The crystal's structure or ground state is in some doubt; see the notes after the results.", "structure": {"cell": {"a": 6.543, "c": 4.068}, "sites": [["Mg", "3f", 0.4171, 0, 0], ["Pt", "1a", 0, 0, 0], ["Pt", "2d", "1/3", "2/3", 0.5], ["Al", "3g", 0.7523, 0, 0.5]], "relaxed_in": "r²SCAN", "starting_structure": "a calculated one from the Alexandria database"}, "values": {"mean_charges_e": {"Mg": 1.62, "Pt": -3.43, "Al": 1.81}, "charges_of_unlike_sites_e": {"Pt1": -3.99, "Pt2": -3.15}, "mean_basin_volumes_Å3": {"Mg": 5.9, "Pt": 36.9, "Al": 7.5}}, "ground_state": {"method": "r²SCAN", "program": "our DFT code", "energy_above_hull_meV_per_atom": 29, "magnetic_order": "none"}, "notes_on_the_results": {"notes": ["The remaining notes are on the crystal's structure and ground state.", "The crystal lies 29 meV per atom above another structure of this formula, one built by analogy with a form of CaPtAl, in space group Pnma."]}, "run_times": {"this_property": ["Our DFT code, r²SCAN single point with Bader charges (9 atoms, 768 k-points): 25 s on 4 vCPUs (AMD EPYC)."]}}